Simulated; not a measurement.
{"formula": "AgAuO2", "space_group": "P2_1/c", "property": "point defect", "of": {"defect": "O vacancy"}, "method": {"name": "HSE06 supercell at one k-point, with the atoms held where r²SCAN left them after a search in PBEsol, and corrected for its size", "program": "VASP 6.6.1, with our DFT code for the band gap and the permittivities, and pydefect 0.10.1 for the correction", "known_error": "Seven anion vacancies' levels were 0.5 eV from measured ones on average."}, "notes": ["Charges from +2 to −2 were calculated, in a supercell of 64 atoms whose images lie 10.3 Å apart. There, at one mean-value k-point, away from Γ, VASP relaxed twelve defect structures with PBEsol, and then, with r²SCAN, the best at each charge that the defect held. A relaxation stops, often at its first step in the second functional, once it is predicted to gain under 4 meV more in the first or 8 meV in the second, and that gain is counted. One that runs out of steps may have up to 50 meV left. The size correction (after Kumagai and Oba) uses a static permittivity of 8.6 to 17.8 by axis.", "The remaining notes are on the crystal's structure and ground state.", "r²SCAN puts Cu's and Ag's filled d levels too high, so such a compound's gap is typically 0.8 to 1.5 eV too narrow, and can close."], "caution": "Some of these results are doubtful; see the notes after them.", "values": {"host_band_gap_eV": 1.81, "stable_charges": [0, -1, -2], "transition_levels": [{"charges": "0/-1", "above_valence_band_eV": 1.32, "below_conduction_band_eV": 0.49}, {"charges": "-1/-2", "above_valence_band_eV": 1.77, "below_conduction_band_eV": 0.05}]}, "structure": {"cell": {"a": 5.663, "b": 3.852, "c": 5.478, "beta": 104.6}, "sites": [["Ag", "2a", 0, 0, 0], ["Au", "2d", 0.5, 0, 0.5], ["O", "4e", 0.3021, 0.2062, 0.7202]], "relaxed_in": "r²SCAN", "starting_structure": "a calculated one from the Materials Project"}, "ground_state": {"method": "r²SCAN", "program": "our DFT code", "energy_above_hull_meV_per_atom": 0, "magnetic_order": "none"}, "notes_on_the_results": {"notes": ["VASP then ran HSE06 on three of the defect's structures and on the perfect cell, with the atoms held. Those are the states that were stable in r²SCAN or might become so, and the hybrid hasn't tested any other charge. The valence-band top is the perfect cell's highest level, moved by r²SCAN's step from its k-point to the true top, and the gap of 1.8 eV is HSE06's by our DFT code. These values leave out spin–orbit coupling, which widens the ground state's gap by 0.03 eV.", "As the Fermi level rises through the gap, the defect's charge goes from 0 to −1, then −2. (0/−1) lies 1.32 eV above the valence-band top and 0.49 eV below the conduction-band bottom. (−1/−2) lies 1.77 eV above the valence-band top and 0.05 eV below the conduction-band bottom. No positive state was found to be stable in the gap.", "Counting from the valence-band top, the study from r²SCAN's energies, in the same gap, has (0/−1) at 1.43 eV; (−1/−2) at 1.78 eV.", "At a charge of 0, its 2 nearest Au (at first 2.01 Å away) move about 0.25 Å inwards, and its nearest Ag (at first 2.15 Å away) moves about 0.4 Å inwards. At a charge of −1, with one unpaired electron and 78% of the atoms' spin on two Au and two O, its 2 nearest Au (at first 2.01 Å away) move about 0.25 Å inwards, and its nearest Ag (at first 2.15 Å away) moves about 0.4 Å inwards. At a charge of −2, its 2 nearest Au (at first 2.01 Å away) move about 0.2 Å inwards, and its nearest Ag (at first 2.15 Å away) moves about 0.4 Å inwards.", "That near the conduction-band bottom, and at so high a charge, (−1/−2) may not lie in the gap at all, given the error of the correction for the cell's size.", "The remaining notes are on the crystal's structure and ground state.", "Only estimates put some other structures of this formula higher, so one may still be lower. They rest partly on a stored DFT result in VASP's r²SCAN, shifted by a fit to the scale of our DFT code's r²SCAN, and partly on a structure that a learned potential relaxed, and DFT didn't."]}, "run_times": {"this_property": ["Our DFT code, r²SCAN single point (8 atoms, 90 k-points): 6 s on 4 vCPUs (AMD EPYC).", "Our DFT code, HSE06 single point with band energies (8 atoms, 147 k-points, bands at 3 k-points): 68 s on 16 vCPUs (AMD EPYC).", "Our DFT code, r²SCAN single point with band energies (8 atoms, 160 k-points, bands at 4 k-points): 8 s on 4 vCPUs (AMD EPYC).", "Our DFT code, r²SCAN DFPT Γ-point phonons, permittivity and Born charges with their ground state (8 atoms, 210 k-points, further k-points of its own for the field's response): 49 s on 16 vCPUs (AMD EPYC).", "pydefect, finite-size charge corrections, 13 runs: 2 to 3 s each on 4 vCPUs, summing to 30 s.", "Its runs, timed or not, include those on the perfect crystal, and the semilocal search for the defect's structures."]}}